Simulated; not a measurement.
{"formula": "YScPTe", "space_group": "R3m", "property": "Bader charges", "method": {"name": "r²SCAN, with Bader's analysis of the density", "program": "our DFT code", "known_error": "In our tests on over 100 crystals, our DFT code's and VASP's mean charges of an element differed by 0.01 e in the median, and by about 0.3 e at most, in perchlorates, where our DFT code's match a calculation with all the electrons."}, "notes": ["A Bader charge is not an oxidation state: in a salt it's usually smaller, and in an alloy it also counts how the atoms share the space.", "Our own script averages the atoms' charges, and gives any maximum of the density on a bond between two like atoms of a non-metal or metalloid to those atoms.", "Electrons between the atoms, as in an electride, count as an atom's unless the density has a maximum there.", "The values leave out spin–orbit coupling."], "values": {"mean_charges_e": {"Y": 1.69, "Sc": 1.65, "P": -2.01, "Te": -1.33}, "mean_basin_volumes_Å3": {"Y": 16.7, "Sc": 11.5, "P": 30.1, "Te": 37.5}}, "structure": {"cell": {"a": 3.975, "c": 20.98}, "sites": [["Y", "3a", 0, 0, 0], ["Sc", "3a", 0, 0, 0.1946], ["P", "3a", 0, 0, 0.59], ["Te", "3a", 0, 0, 0.7689]], "relaxed_in": "r²SCAN", "starting_structure": "a calculated one from the Alexandria database"}, "ground_state": {"method": "r²SCAN", "program": "our DFT code", "energy_above_hull_meV_per_atom": 65, "magnetic_order": "none"}, "run_times": {"this_property": ["Our DFT code, r²SCAN single point with Bader charges (4 atoms, 2,704 k-points): 38 s on 4 vCPUs (AMD EPYC)."]}}